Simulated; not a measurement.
{"material": "amorphous Sb₈As₆Te₈₆", "nominal_atomic_percent": {"As": 6.0, "Sb": 8.0, "Te": 86.0}, "how_its_cells_were_made": "A learned potential (a NEP) cooled 6 melts of about 100 atoms (starting temperature 1200 K) at 0.7 to 2.1 K/ps, under 0.3 GPa, and another, PET-MAD, annealed them. VASP, in r²SCAN+rVV10 without spin, then relaxed each glass's atoms and volume at 0 K. The melts were cooled under a load, which was chosen to bring six trial glasses near their measured densities. So fast a quench leaves more disorder than a real glass has, and the composition may really crystallise or unmix.", "cell": "Number 4 of 6. One cell's values scatter about the glass's.", "atoms_in_the_cell": {"As": 6, "Sb": 8, "Te": 86}, "structure": {"method": "A learned potential's quench, last relaxed in r²SCAN+rVV10 by our DFT code.", "cubic_cell_side_angstrom": 15.299, "positions_angstrom": {"As": [[1.17, 1.43, 4.8], [15.21, 14.82, 13.31], [2.43, 7.27, 14.24], [12.95, 13.89, 12.59], [0.14, 10.6, 15.04], [12.36, 12.26, 1.91]], "Sb": [[12.49, 0.78, 0.73], [4.46, 2.24, 0.59], [9.34, 10.87, 7.53], [7.65, 7.72, 10.33], [13.5, 11.01, 7.15], [8.29, 15.28, 14.72], [3.17, 9.46, 8.34], [7.37, 0.44, 10.59]], "Te": [[0.26, 0.46, 10.78], [7.33, 5.3, 11.7], [6.25, 0.28, 1.5], [4.37, 6.4, 2.28], [3.16, 15.13, 5.35], [13.24, 5.37, 11.08], [11.6, 2.0, 9.05], [9.62, 5.55, 2.17], [6.12, 10.07, 6.85], [7.16, 10.99, 9.38], [3.99, 3.77, 11.79], [14.28, 7.94, 7.95], [2.2, 8.1, 6.08], [4.39, 1.37, 13.13], [2.1, 0.76, 1.36], [2.48, 3.7, 4.87], [8.72, 11.28, 2.4], [6.25, 11.98, 0.85], [14.15, 13.77, 0.75], [8.73, 2.01, 6.85], [7.89, 5.9, 6.37], [8.35, 7.77, 4.19], [11.52, 11.02, 9.37], [4.69, 6.71, 6.25], [12.51, 13.6, 6.07], [5.72, 8.57, 3.3], [1.36, 4.15, 2.23], [8.14, 3.07, 2.3], [8.36, 11.42, 12.36], [6.67, 13.85, 12.72], [10.65, 11.93, 15.17], [7.49, 3.64, 8.82], [4.9, 6.2, 14.86], [7.8, 13.13, 4.28], [2.61, 10.01, 0.55], [9.78, 3.7, 10.41], [9.79, 8.7, 11.99], [11.17, 0.69, 13.13], [12.89, 4.45, 8.44], [1.08, 4.88, 14.19], [3.78, 12.61, 10.41], [10.19, 14.74, 2.22], [13.79, 13.73, 10.03], [15.1, 11.02, 10.46], [4.21, 5.3, 8.57], [14.66, 1.87, 14.37], [3.48, 0.05, 9.57], [7.53, 2.55, 13.7], [1.77, 11.95, 12.22], [0.56, 3.64, 8.23], [15.08, 1.27, 7.14], [10.63, 1.6, 4.01], [3.5, 7.76, 11.92], [13.78, 4.28, 4.14], [1.24, 4.11, 11.51], [9.23, 13.75, 7.26], [11.4, 7.57, 5.3], [1.15, 6.92, 2.5], [0.85, 11.14, 5.17], [12.61, 11.34, 13.21], [11.46, 8.3, 0.3], [13.39, 1.28, 3.57], [5.92, 9.78, 12.57], [11.66, 10.4, 5.08], [9.84, 14.51, 9.92], [3.03, 13.88, 2.79], [5.95, 14.54, 8.44], [11.34, 4.27, 5.4], [9.34, 7.05, 14.23], [3.33, 2.78, 7.77], [9.63, 7.2, 8.18], [5.91, 3.54, 3.88], [11.52, 3.91, 0.83], [1.07, 8.24, 9.99], [3.44, 12.53, 15.09], [13.96, 10.08, 1.85], [14.87, 13.54, 4.53], [14.08, 7.18, 4.24], [13.55, 6.54, 14.93], [6.22, 1.45, 5.79], [10.24, 3.44, 13.58], [6.11, 9.33, 0.05], [5.37, 12.23, 5.31], [12.43, 7.99, 10.09], [14.96, 8.47, 13.49], [2.21, 11.99, 7.56]]}}, "density": {"method": "The volume that VASP's r²SCAN+rVV10 gave after the learned potential's quench.", "known_error": "It was about 4% under the measured density in 32 chalcogenide glasses and films.", "g_per_cm3": 5.75}, "thermal_conductivity": {"method": "Calculated by the harmonic theory of Allen and Feldman, in r²SCAN+rVV10 without spin, by our plane-wave PAW DFT code. That relaxed the cell's atoms again at its volume, to 0.003 eV/Å, and found its force constants by perturbation theory, at 300 eV and Γ. They were interpolated to 4×4×4 wavevectors. The long-ranged forces of the Born charges are left out in this cell, where the filled and empty levels at that k-point, which may be a defect's, lie within 0.5 eV, and the levels there are smeared by 0.05 eV. A mode's diffusivity sums its couplings to the others by the heat flux, and we gave that sum's delta function a Gaussian's standard deviation of 0.25 meV, which is four spacings of the lower half of the modes. The modes have Bose–Einstein statistics, and the structure is frozen at every temperature. Anharmonicity, the long free paths of sound waves, any electrons' heat and a film's interfaces are left out.", "known_error": "It usually reads low, and it failed its check on changes. For about 35 chalcogenide glasses and films at room temperature, it gave a median of about 0.75 of the measured value, and 0.6 to 1.15 for eight in ten. Most bulk selenides read about 0.7, as did Ge₂Sb₂Te₅, the best-measured film, while one laboratory's films and two Te-rich glasses mostly read high. It followed the changes among bulk Ge–Ga–Se glasses, but among like tellurides it did worse than assuming none. Other temperatures are unchecked, and many such glasses soften or crystallise below 600 K.", "at_300_k_w_per_m_k": 0.138, "along_x_y_and_z_at_300_k_w_per_m_k": [0.148, 0.13, 0.137], "by_temperature_w_per_m_k": {"100 K": 0.131, "150 K": 0.135, "200 K": 0.137, "250 K": 0.138, "300 K": 0.138, "400 K": 0.138, "500 K": 0.139, "600 K": 0.139}}, "notes_on_the_results": {"remarks": ["1 of the 6 melts showed Bragg peaks at first, and ended amorphous only when cooled again, faster."]}, "run_times": ["r²SCAN+rVV10 relaxation, perturbation theory and Allen–Feldman sums in our DFT code (100 atoms): 4,235 s on 16 vCPUs (AMD EPYC)."]}